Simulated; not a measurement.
{"formula": "Ag2F", "space_group": "P-3m1", "property": "dilute substitutional solute", "of": {"solute": "Mn"}, "method": {"name": "r²SCAN supercell, relaxed in a fixed cell and corrected for its strain", "program": "dft", "known_error": "In pure non-magnetic metals, plain r²SCAN missed 22 measured heats of solution by 0.13 eV on average and up to 0.5, 32 changes of volume by 0.6 Å³ and up to 3.8, with transition metals' the worst, and 18 bindings with a vacancy by 0.07 eV and up to 0.2, and all three heats at saturation were 0.3 to 0.7 eV too high; no compound was checked."}, "notes": ["One atom of Mn took the place of one of Ag or F in a supercell of 48 atoms that repeats every 9.8 Å, and the atoms were relaxed in the fixed cell. Each of two unlike sites was calculated."], "structure": {"cell": {"a": 2.995, "c": 5.723}, "sites": [["Ag", "2d", "1/3", "2/3", 0.3068], ["F", "1a", 0, 0, 0]], "relaxed_in": "r²SCAN", "starting_structure": "a measured one from the Crystallography Open Database"}, "values": {"replaces": "Ag", "heat_of_solution_from_its_element_eV": -1.57, "chemical_potential_of_the_replaced_atom_for_that_heat_from_its_element_eV": -0.2, "heat_of_solution_at_saturation_eV": 2.38, "change_of_volume_Å3_per_solute_atom": 3.1, "solute_moment_μB": 4.0}, "ground_state": {"method": "r²SCAN", "program": "dft", "energy_above_hull_meV_per_atom": 0, "magnetic_order": "none"}, "notes_on_the_results": {"notes": ["Its heat of solution on Ag is −1.57 eV, counted from antiferromagnetic δ-Mn (space group Im-3m, lower in r²SCAN than its usual form), so dissolving it gives off heat. That is for the growth of the host that favours the solute most, with a chemical potential, counted from the element at 0 K, of −0.20 eV for Ag, in equilibrium with solid Ag₅F₄ from our own calculations. The heat would be 1.28 eV on F, in the growth that favours each. So those differences needn't be site preferences. The Mn prefers the site of Ag to that of F by 3.25 eV where the host is grown poorest in Ag, and the site of Ag to that of F by 2.66 eV where it is poorest in F. At saturation the heat on Ag is 2.38 eV, with chemical potentials, counted from the elements at 0 K, of −3.75 eV for Mn and 0.00 eV for Ag, in equilibrium with elemental Ag and solid AgMnF₄ from our own calculations. That heat depends on how stable solid AgMnF₄ really is, for which only a predicted structure was used. The higher the heat at saturation, the less dissolves.", "With the Mn on Ag, relaxing moves the nearest atoms: 3 F by 0.25 Å inwards; 3 Ag by 0.10 Å inwards. The Mn ends 0.29 Å off the site, and as nearest neighbours has 3 F at 2.03 Å and 3 Ag at 2.94 Å. By the cell's stress and the host's bulk modulus, each atom of Mn would swell the crystal by 3.1 Å³, or 21% of a mean atom's volume. The Mn has a moment of 3.96 μB. A real solute's may fluctuate or be screened, which this calculation can't show, and its size and heat depend on it. The cell has a net moment of 4.79 μB, along the solute's.", "On F the Mn would change the volume by +25.8 Å³, has a moment of 4.03 μB, and has 4 F at 2.13 Å and 6 Ag at 2.75 to 2.77 Å.", "No site between the atoms was calculated. Each cell was relaxed again after the Mn had been pushed 0.3 Å off its place, so that no symmetry could hold it. That gained no more than 0.02 eV. A lower form may still have been missed. Zero-point motion and the entropy of vibrations are left out."]}, "run_times": {"this_property": ["Choice of a supercell: 3 s on 16 vCPUs (AMD EPYC).", "r²SCAN single point, 3 runs (3 atoms, 3,456 k-points): 20 to 23 s each on 4 vCPUs (AMD EPYC), summing to 65 s.", "r²SCAN single point, 4 runs (48 atoms, spin-polarised): from 47 s (3×3×3 k-mesh) to 4.4 min (6×6×6 k-mesh) on 16 vCPUs (AMD EPYC), summing to 9.5 min.", "r²SCAN relaxation in a fixed cell, 8 runs (48 atoms, 3×3×3 k-mesh): from 25 s (5 steps) to 2.2 min (spin-polarised, 5 steps) on 16 vCPUs (AMD EPYC), summing to 11 min.", "Together these used 5.5 vCPU-hours.", "Its runs, timed or not, include those on the perfect crystal, but not any shared ones behind its elements' energies and its competing phases."]}}